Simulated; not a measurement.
{"formula": "IrCu8", "space_group": "I4/mmm", "property": "optical response and colour of a metal", "method": {"name": "r²SCAN", "program": "dft", "known_error": "In our tests on 21 metals, its reflectance near 633 nm missed the measured one by 4 percentage points in the median, but by 19 to 28 in copper, TiN and AuAl₂, and in an earlier test by 38 in VN."}, "notes": ["The spectrum is that of independent particles, without local fields or spin–orbit coupling. The free electrons' damping isn't calculated, but taken as 0.1 eV. The transitions between bands are smeared by 0.1 eV, and their lifetimes, which would smooth peaks and dips, are left out.", "A reflectance is a flat surface's at normal incidence, and the colour is that of its mirror reflection in daylight. They and ε are means over polarisations. The film is free-standing and has that mean ε, and the sunlight is AM1.5G. The sphere is far smaller than the wavelength, and a value for a range is a mean over photon energy.", "r²SCAN puts the filled d bands of Cu too high, so any transitions from them begin too low, in a true metal by some tenths of an eV.", "The lowest plasmon is taken as the first energy at which ε₁ rises through zero with an ε₂ under 2, or under 5 if that zero is sharp."], "caution": "The crystal's structure or ground state is in some doubt; see the notes after the results.", "values": {"unscreened_plasma_energy_of_free_electrons_eV": 5.58, "least_unscreened_plasma_energy_over_polarisations_eV": 5.36, "polarisation_of_plasmon_and_onset": "none, as they are those of the mean ε", "lowest_plasmon_eV": null, "interband_onset_eV": null, "reflectance_percent": {"450 nm": 59, "550 nm": 63, "633 nm": 66, "650 nm": 66}, "permittivity_at_633_nm": {"ε1": -11, "ε2": 20}, "interband_ε2": {"0.5 eV": 41, "0.75 eV": 41, "1 eV": 43, "1.25 eV": 36, "1.5 eV": 33, "2 eV": 19, "3 eV": 10, "5 eV": 5.4}, "plasmonic_quality_−ε1/ε2_at_633_nm": 0.53, "colour_CIELAB": {"L*": 84, "a*": 0, "b*": 4, "C*": 4}, "sunlight_absorbed_by_an_opaque_piece_percent": 33, "daylight_through_a_10_nm_film_percent": 23, "width_of_hyperbolic_range_eV": 0.0, "absorption_of_a_small_sphere_in_water_um2_per_um3": {"400 to 700 nm": 18, "700 to 1350 nm": 3.9}, "mean_interband_ε2_from_800_to_2500_nm": 39}, "structure": {"cell": {"a": 7.621, "c": 3.664}, "sites": [["Ir", "2a", 0, 0, 0], ["Cu", "8h", 0.3308, 0.3308, 0], ["Cu", "8i", 0.3364, 0, 0]], "relaxed_in": "r²SCAN", "starting_structure": "a calculated one from the Alexandria database"}, "ground_state": {"method": "r²SCAN", "program": "dft", "energy_above_hull_meV_per_atom": 43, "magnetic_order": "none"}, "notes_on_the_results": {"notes": ["The free electrons' plasma energy is 5.58 eV (5.7 across c and 5.4 along c). The mean ε₁ first rises through zero at 4.88 eV, but with an ε₂ of 5.0 that is too damped to count as a plasmon. The mean ε has no plasmon up to 22 eV.", "Up to 8 eV, the mean ε₂ of the transitions between bands has a local peak of 7.4 at 5.4 eV. It is already over 1 at 0.3 eV, the lowest energy that is looked at, so no onset is given.", "Between 0.5 and 5 eV, a small sphere of it in water absorbs with its most prominent peak at 4.64 eV, where its cross-section for each volume is 78 μm² per μm³ and ε is −1.1 + 5.2i. The sphere's plasmon needs ε₁ near −3.5 and a small ε₂.", "From 5.31 eV to 5.49 eV, ε₁ is negative for one polarisation and positive for another. But to count as hyperbolic it has to be larger in size than ε₂ in both, and no such range is 0.05 eV wide. Within that stretch it comes nearest at 5.42 eV, where ε is −0.85 + 7.4i across c and 0.83 + 7.5i along c.", "The remaining notes are on the crystal's structure and ground state.", "The crystal's relaxation moved far from the starting structure."]}, "run_times": {"this_property": ["r²SCAN single point with independent-particle optics (9 atoms, 648 k-points, 126 bands, k·p interpolation between the k-points): 2.7 min on 4 vCPUs (Intel Xeon)."]}}